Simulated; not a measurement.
{"material": "amorphous B₁O₁.₀₉N₀.₂₇ on 4H-SiC", "family": "amorphous insulators on GaN and silicon carbide", "design": {"channel": "4H-SiC", "host": "B", "guest": null, "share": 0.1, "nitrogen": 0.2}, "what": "one cell of amorphous B₁O₁.₀₉N₀.₂₇", "formula": "B58N16O63", "method": "Quenched from the melt with the learned potential PET-MAD, which also gave the vibrations, and relaxed with its cell in r²SCAN (our DFT code). The gap with vibrations is from one snapshot, so its difference from the gap at rest is noisy. A gap is at Γ. It passes over one filled level for every 20 anions, and up to as many empty ones that are spread over fewer than ten atoms. The optical permittivity is from r²SCAN in VASP.", "check_against_measurements": {"summary": "Barriers for holes were compared with 18 photoemission values from three groups, mostly of simple oxides on GaN. A change of insulator within one group's values was 0.63 eV off, against 1.03 eV for predicting no change, but among the metal oxides alone it was hardly better than predicting no change. Barriers for electrons failed the same check (1.6 eV off, no better than no change), and oxynitrides, the interface's own dipole and the other properties are unchecked.", "properties": {"barrier for holes": {"bar": "missed, with an error in a change of 0.63 eV, where 0.5 was allowed and predicting no change gives 1.03", "least_change_taken_as_resolved": "0.65 eV"}}, "failed": {"barrier for electrons": "an error in a change of 1.63 eV, against a bar of 0.50 and 1.60 for predicting no change"}}, "known_limit": "Against 12 measured cases on GaN and SiC, ten of this method's conduction edges were within about 0.8 eV, as often high as low. MgO's was about 3 eV too low, and that of an oxide of Al and Ti 1.5 eV too high. So a change in the barrier for electrons between insulators was no better than predicting none.", "caveats": ["By our own rule, a cell is partly crystallised if its cations' strongest Bragg peak is over half a perfect crystal's. Glassy ones have 0.15 to 0.4 of it, and some lie between.", "The hybrid's gaps of these glasses can miss those of real films by about 2 eV either way. Silica's is 9.9 eV against a measured 8.9 (Afanas'ev and Stesmans, 2000), and MgO's barriers on GaN are 2.3 eV for holes and 0.1 for electrons, against a measured 1.2 and 2.8 (Supardan and colleagues, 2019)."], "quench_ps": 13.8, "partly_crystallised": false, "density_g_cm3": 1.51, "optical_permittivity_zz": 2.063, "gap_ev": {"r2scan": 5.209, "hse06": 6.132, "dielectric_dependent_pbe0": 8.962, "dielectric_dependent_pbe0_with_vibrations": 8.444}, "cations": {"B": {"anions_around": 2.983, "median_bond_angstrom": 1.383}}, "largest_force_left_ev_angstrom": 0.054, "structure_from_learned_potential": {"lattice_angstrom": [[12.454, 0.0, 0.0], [0.0, 12.454, 0.0], [0.0, 0.0, 12.454]], "sites_fractional": [["B", 0.7355, 0.5182, 0.7076], ["B", 0.0839, 0.2445, 0.8311], ["B", 0.5368, 0.1611, 0.7127], ["N", 0.9802, 0.0291, 0.2527], ["B", 0.2504, 0.7753, 0.8796], ["B", 0.6024, 0.2587, 0.1849], ["B", 0.5665, 0.6308, 0.53], ["O", 0.7155, 0.3816, 0.4788], ["N", 0.5398, 0.1453, 0.8292], ["O", 0.5959, 0.7071, 0.6057], ["B", 0.6159, 0.0612, 0.8565], ["O", 0.1808, 0.6925, 0.8799], ["O", 0.9453, 0.0465, 0.9035], ["O", 0.3759, 0.5029, 0.425], ["B", 0.0741, 0.7052, 0.2058], ["B", 0.5516, 0.8081, 0.3113], ["O", 0.5422, 0.4121, 0.4087], ["B", 0.3174, 0.379, 0.6061], ["O", 0.0363, 0.2151, 0.9192], ["O", 0.8789, 0.7668, 0.4499], ["B", 0.1225, 0.6741, 0.7868], ["B", 0.9517, 0.1488, 0.9639], ["N", 0.6326, 0.1403, 0.6496], ["B", 0.5577, 0.9828, 0.4073], ["O", 0.5235, 0.2056, 0.242], ["B", 0.6391, 0.8659, 0.7873], ["B", 0.8077, 0.6604, 0.0349], ["B", 0.6269, 0.444, 0.469], ["O", 0.1314, 0.935, 0.5595], ["B", 0.5449, 0.2503, 0.8787], ["O", 0.918, 0.5839, 0.4285], ["O", 0.4265, 0.9008, 0.7216], ["O", 0.9052, 0.7072, 0.018], ["O", 0.486, 0.6581, 0.4625], ["B", 0.5438, 0.1014, 0.2702], ["O", 0.7121, 0.0755, 0.9005], ["N", 0.5842, 0.9496, 0.8238], ["O", 0.107, 0.6087, 0.1639], ["O", 0.5524, 0.2666, 0.9856], ["B", 0.0178, 0.1901, 0.6224], ["O", 0.114, 0.31, 0.3731], ["B", 0.6986, 0.526, 0.9191], ["O", 0.5753, 0.876, 0.3933], ["B", 0.6086, 0.4227, 0.8497], ["O", 0.0847, 0.9253, 0.3783], ["N", 0.1543, 0.6104, 0.6985], ["B", 0.1123, 0.3935, 0.3042], ["B", 0.6789, 0.698, 0.6743], ["O", 0.6174, 0.0293, 0.4884], ["O", 0.4065, 0.9487, 0.9059], ["B", 0.7786, 0.1651, 0.8789], ["B", 0.1075, 0.5184, 0.224], ["O", 0.8674, 0.8827, 0.8472], ["O", 0.1705, 0.9948, 0.2242], ["O", 0.176, 0.4283, 0.2184], ["B", 0.2542, 0.9255, 0.2307], ["B", 0.4647, 0.9355, 0.8165], ["B", 0.8814, 0.8755, 0.4366], ["O", 0.7782, 0.4336, 0.6542], ["B", 0.0387, 0.3138, 0.4562], ["B", 0.3936, 0.8675, 0.9799], ["B", 0.441, 0.4198, 0.4539], ["O", 0.2565, 0.8359, 0.7866], ["B", 0.0786, 0.9862, 0.2827], ["O", 0.7656, 0.2148, 0.7805], ["N", 0.7423, 0.6815, 0.1232], ["O", 0.1848, 0.302, 0.826], ["B", 0.0865, 0.608, 0.6023], ["N", 0.0372, 0.4823, 0.3099], ["O", 0.5876, 0.3601, 0.1431], ["B", 0.7632, 0.3584, 0.576], ["O", 0.7825, 0.2519, 0.5961], ["O", 0.0269, 0.7281, 0.7757], ["B", 0.7179, 0.1057, 0.191], ["B", 0.9223, 0.9445, 0.9234], ["O", 0.556, 0.3369, 0.808], ["B", 0.9081, 0.0103, 0.6055], ["B", 0.9611, 0.7929, 0.0576], ["O", 0.2963, 0.8498, 0.6014], ["N", 0.9928, 0.6703, 0.587], ["O", 0.9776, 0.1321, 0.0774], ["B", 0.8627, 0.8887, 0.7391], ["O", 0.6806, 0.7791, 0.7563], ["N", 0.4511, 0.8084, 0.2537], ["O", 0.5315, 0.2004, 0.4941], ["O", 0.447, 0.2021, 0.6638], ["B", 0.7301, 0.1989, 0.6791], ["O", 0.9592, 0.099, 0.6376], ["B", 0.1728, 0.2892, 0.7165], ["O", 0.7001, 0.2118, 0.166], ["O", 0.1462, 0.5353, 0.541], ["O", 0.7561, 0.6231, 0.6747], ["O", 0.4676, 0.8556, 0.0609], ["B", 0.2153, 0.5379, 0.6318], ["B", 0.4034, 0.6072, 0.4089], ["O", 0.7756, 0.5913, 0.953], ["N", 0.6731, 0.506, 0.8035], ["B", 0.598, 0.1244, 0.5381], ["B", 0.9317, 0.0853, 0.159], ["B", 0.9752, 0.4922, 0.4042], ["O", 0.3132, 0.7944, 0.9683], ["O", 0.488, 0.044, 0.346], ["O", 0.0318, 0.2261, 0.5189], ["B", 0.1661, 0.7878, 0.362], ["B", 0.4231, 0.8712, 0.1605], ["O", 0.0291, 0.783, 0.1445], ["O", 0.6332, 0.7348, 0.2888], ["O", 0.6206, 0.5364, 0.5305], ["O", 0.1839, 0.7736, 0.4715], ["O", 0.2424, 0.3064, 0.6342], ["O", 0.8306, 0.9763, 0.6797], ["B", 0.688, 0.7081, 0.2042], ["O", 0.0905, 0.7243, 0.3136], ["B", 0.0512, 0.9434, 0.4833], ["B", 0.9295, 0.6749, 0.487], ["O", 0.6309, 0.0471, 0.2289], ["B", 0.5896, 0.3628, 0.0341], ["B", 0.3227, 0.8631, 0.7051], ["O", 0.8841, 0.8006, 0.677], ["N", 0.623, 0.446, 0.9633], ["O", 0.8342, 0.9173, 0.3456], ["B", 0.352, 0.769, 0.302], ["O", 0.9548, 0.8938, 0.0166], ["N", 0.8196, 0.0577, 0.1927], ["B", 0.4602, 0.2484, 0.5628], ["O", 0.3423, 0.6674, 0.3434], ["B", 0.9678, 0.7321, 0.6828], ["N", 0.9397, 0.9509, 0.5097], ["B", 0.2036, 0.8528, 0.5437], ["O", 0.3084, 0.4841, 0.6409], ["N", 0.4059, 0.3466, 0.5368], ["N", 0.0695, 0.2382, 0.7114], ["O", 0.9706, 0.4011, 0.4698], ["O", 0.339, 0.9422, 0.1615], ["N", 0.2563, 0.8317, 0.2972], ["O", 0.8467, 0.2014, 0.9515], ["B", 0.8717, 0.9937, 0.276]]}, "structure_after_r2scan": {"lattice_angstrom": [[14.127, -0.18, -0.589], [-0.18, 12.016, 0.033], [-0.589, 0.033, 12.073]], "sites_fractional": [["B", 0.726, 0.5272, 0.6674], ["B", 0.1054, 0.2113, 0.8608], ["B", 0.5525, 0.1561, 0.7131], ["N", 0.9794, 0.0363, 0.2599], ["B", 0.295, 0.7857, 0.8697], ["B", 0.6454, 0.296, 0.1826], ["B", 0.545, 0.6331, 0.5194], ["O", 0.6538, 0.3799, 0.4479], ["N", 0.5873, 0.1422, 0.8302], ["O", 0.5943, 0.7167, 0.5804], ["B", 0.6541, 0.0544, 0.845], ["O", 0.2296, 0.7022, 0.8672], ["O", 0.958, 0.0188, 0.9233], ["O", 0.3568, 0.5021, 0.4558], ["B", 0.0468, 0.7024, 0.2406], ["B", 0.4977, 0.8045, 0.2721], ["O", 0.4872, 0.3911, 0.4241], ["B", 0.3053, 0.3428, 0.6313], ["O", 0.0528, 0.1852, 0.9413], ["O", 0.8978, 0.7639, 0.4594], ["B", 0.1624, 0.6815, 0.779], ["B", 0.9603, 0.1343, 0.9597], ["N", 0.6163, 0.1389, 0.6284], ["B", 0.5468, 0.9853, 0.3642], ["O", 0.5678, 0.2383, 0.2167], ["B", 0.6658, 0.8733, 0.7517], ["B", 0.7634, 0.6883, 0.0445], ["B", 0.5728, 0.4341, 0.4621], ["O", 0.1509, 0.9591, 0.571], ["B", 0.6007, 0.2535, 0.8726], ["O", 0.9204, 0.5739, 0.4356], ["O", 0.4524, 0.9112, 0.7159], ["O", 0.8537, 0.706, 0.0924], ["O", 0.4651, 0.6619, 0.4569], ["B", 0.5814, 0.1321, 0.2547], ["O", 0.7475, 0.0635, 0.8772], ["N", 0.614, 0.942, 0.8051], ["O", 0.0664, 0.6108, 0.1802], ["O", 0.6144, 0.2812, 0.9809], ["B", 0.0333, 0.1827, 0.6466], ["O", 0.0766, 0.2896, 0.3701], ["B", 0.7015, 0.5641, 0.8907], ["O", 0.5533, 0.8755, 0.3375], ["B", 0.6387, 0.4357, 0.8253], ["O", 0.083, 0.9331, 0.3903], ["N", 0.172, 0.6067, 0.6916], ["B", 0.0649, 0.3736, 0.296], ["B", 0.6837, 0.7104, 0.63], ["O", 0.5819, 0.0183, 0.4685], ["O", 0.4837, 0.9227, 0.9157], ["B", 0.8055, 0.1504, 0.836], ["B", 0.0596, 0.5077, 0.2232], ["O", 0.8819, 0.8479, 0.8698], ["O", 0.1365, 0.9828, 0.2173], ["O", 0.1132, 0.413, 0.207], ["B", 0.2152, 0.9201, 0.2264], ["B", 0.5084, 0.923, 0.8121], ["B", 0.9102, 0.8767, 0.4564], ["O", 0.7472, 0.4307, 0.6178], ["B", 0.0265, 0.2983, 0.4639], ["B", 0.4213, 0.8868, 0.9892], ["B", 0.4056, 0.4065, 0.4773], ["O", 0.3007, 0.8494, 0.7754], ["B", 0.0655, 0.985, 0.2862], ["O", 0.7705, 0.1963, 0.7354], ["N", 0.6826, 0.7066, 0.0999], ["O", 0.2054, 0.242, 0.8717], ["B", 0.1001, 0.6014, 0.5972], ["N", 0.0003, 0.4638, 0.3058], ["O", 0.6355, 0.3998, 0.1324], ["B", 0.7181, 0.3551, 0.5375], ["O", 0.7411, 0.2458, 0.5485], ["O", 0.0788, 0.7385, 0.7738], ["B", 0.7475, 0.1443, 0.2272], ["B", 0.9163, 0.9241, 0.9513], ["O", 0.6025, 0.3356, 0.7898], ["B", 0.9402, 0.9973, 0.6328], ["B", 0.9168, 0.7916, 0.1132], ["O", 0.3134, 0.9084, 0.5939], ["N", 0.0173, 0.6654, 0.5882], ["O", 0.9428, 0.1464, 0.0766], ["B", 0.8927, 0.8552, 0.7595], ["O", 0.7102, 0.8018, 0.7021], ["N", 0.3961, 0.8187, 0.2531], ["O", 0.4783, 0.1685, 0.4965], ["O", 0.4617, 0.1911, 0.6858], ["B", 0.7128, 0.1888, 0.6409], ["O", 0.9691, 0.0996, 0.6669], ["B", 0.195, 0.2473, 0.757], ["O", 0.7339, 0.2526, 0.1912], ["O", 0.1394, 0.5174, 0.5363], ["O", 0.7461, 0.6302, 0.6204], ["O", 0.436, 0.927, 0.0933], ["B", 0.2078, 0.5171, 0.6298], ["B", 0.3808, 0.6065, 0.4203], ["O", 0.7551, 0.6479, 0.9354], ["N", 0.6853, 0.5267, 0.7723], ["B", 0.5599, 0.1105, 0.525], ["B", 0.9252, 0.1027, 0.1723], ["B", 0.9617, 0.4769, 0.4085], ["O", 0.3517, 0.8071, 0.965], ["O", 0.5109, 0.0638, 0.2894], ["O", 0.0399, 0.2159, 0.539], ["B", 0.1648, 0.7844, 0.3806], ["B", 0.3705, 0.9008, 0.1691], ["O", 0.9893, 0.7823, 0.1971], ["O", 0.5414, 0.7204, 0.2186], ["O", 0.5808, 0.5298, 0.5267], ["O", 0.1984, 0.7913, 0.4922], ["O", 0.2645, 0.2579, 0.685], ["O", 0.8725, 0.9489, 0.6964], ["B", 0.616, 0.7149, 0.1621], ["O", 0.0893, 0.7149, 0.3478], ["B", 0.0679, 0.9506, 0.5005], ["B", 0.9446, 0.6682, 0.4936], ["O", 0.6698, 0.0866, 0.263], ["B", 0.6331, 0.3909, 0.0207], ["B", 0.3547, 0.8903, 0.6971], ["O", 0.92, 0.7645, 0.7042], ["N", 0.6466, 0.4737, 0.9389], ["O", 0.8603, 0.9346, 0.3732], ["B", 0.3174, 0.7685, 0.3045], ["O", 0.9109, 0.8916, 0.0603], ["N", 0.8356, 0.0941, 0.2297], ["B", 0.4379, 0.2255, 0.5774], ["O", 0.318, 0.6643, 0.3541], ["B", 0.0063, 0.7248, 0.6902], ["N", 0.9752, 0.9414, 0.5382], ["B", 0.2205, 0.8863, 0.5523], ["O", 0.2804, 0.45, 0.6516], ["N", 0.3788, 0.3227, 0.5565], ["N", 0.0941, 0.2244, 0.7369], ["O", 0.9663, 0.3848, 0.479], ["O", 0.285, 0.9485, 0.1579], ["N", 0.2294, 0.8261, 0.2994], ["O", 0.8845, 0.1904, 0.8881], ["B", 0.8877, 0.0151, 0.3012]]}, "run_times": ["r²SCAN and HSE06 on the channel's crystal in our DFT code (8 atoms): 8 s on 16 vCPUs (Intel Xeon).", "melt, quench and vibrations of the glass with PET-MAD, 6 runs (137 atoms): 1,628 to 3,449 s each on 4 vCPUs (AMD EPYC, Intel Xeon).", "r²SCAN relaxation of the glass in our DFT code, 6 runs (137 atoms): 357 to 791 s each on 16 vCPUs (AMD EPYC, Intel Xeon).", "levels of the glass in our DFT code, once with HSE06 and twice with dielectric-dependent PBE0, 6 runs (137 atoms): 206 to 301 s each on 16 vCPUs (AMD EPYC).", "melt and quench of the insulator on the channel with PET-MAD, 10 runs (309 atoms): 656 to 1,966 s each on 16 vCPUs (AMD EPYC, Intel Xeon).", "r²SCAN relaxation of the stack in our DFT code, 10 runs (405 atoms): 210 to 506 s each on 16 vCPUs (Intel Xeon)."]}